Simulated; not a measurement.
{"formula": "V3Sb2", "space_group": "C2/m", "property": "relaxed structure and formation energy", "method": {"name": "r²SCAN", "program": "dft", "known_error": "On magnetic metals in our tests, it missed measured formation enthalpies by 0.08 eV per atom and volumes by 2% on average."}, "notes": ["A learned potential took the relaxation's first steps, and DFT finished it. No distortion of lower symmetry was looked for, except any that an order of spins or orbitals brings, so the crystal may be unstable against one.", "The values with spin–orbit coupling rest on a further run, with no atom moved and the spins started along c. All the others leave it out.", "The hull is built from a list of measured and predicted phases of these elements, in the same method. Most of those were relaxed by a learned potential and then loosely by DFT, which in a few left the potential's cell as it was.", "In our tests the cohesive energies of 22 transition metals missed by 0.4 eV per atom on average, and a compound carries its elements' errors in proportion.", "The states at the Fermi level are averaged over about 0.1 eV.", "A label such as V1 counts that element's sites, in the structure's order.", "The formation energy is relative to bcc V and rhombohedral Sb.", "A non-collinear magnetic order, of which none was calculated, may be lower.", "r²SCAN can give a metal moments that are too large, or that the real one lacks, and can choose the wrong order.", "r²SCAN's large moments on V made several metals' volumes over 5% too large in our tests."], "caution": "Some of these results are doubtful; see the notes after them.", "structure": {"cell": {"a": 9.501, "b": 5.849, "c": 7.317, "beta": 112.96}, "sites": [["V", "4i", 0.0916, 0, 0.3485], ["V", "8j", 0.1464, 0.2471, 0.6768], ["Sb", "4i", 0.1646, 0, 0.0071], ["Sb", "4i", 0.393, 0, 0.6665]], "relaxed_in": "r²SCAN", "before_relaxation": {"source": "a calculated one from the Materials Project", "space_group": "R-3m", "cell": {"a": 5.505, "c": 20.327}, "sites": [["V", "18h", 0.1585, 0.8415, 0.4444], ["Sb", "6c", 0, 0, 0.1097], ["Sb", "6c", 0, 0, 0.3311]]}}, "values": {"formation_energy_eV_per_atom": -0.24, "energy_above_hull_meV_per_atom": 36, "cohesive_energy_eV_per_atom": 4.06, "band_gap_eV": 0.0, "states_at_fermi_level_per_eV_per_atom": 0.48, "unenhanced_sommerfeld_coefficient_mJ_per_K2_per_mol_of_atoms": 1.13, "density_g_per_cm3": 7.03, "volume_Å3_per_atom": 18.72, "magnetic_order": "ferrimagnetic", "kind_of_order_is_decided_in_this_method": true, "net_moment_μB_per_formula_unit": 1.91, "formation_energy_with_spin_orbit_eV_per_atom": -0.238, "band_gap_with_spin_orbit_eV": 0.0, "states_at_fermi_level_with_spin_orbit_per_eV_per_atom": 0.47, "dimensions_of_bonding": 3, "is_polar": false, "nearest_neighbours_Å": {"V–V": 2.63, "V–Sb": 2.74}, "neighbours": {"V1": "7 V at 2.63 to 3.31 Å and 5 Sb at 2.78 to 2.93 Å", "V2": "6 V at 2.63 to 2.97 Å and 5 Sb at 2.74 to 2.81 Å", "Sb1": "6 V at 2.74 to 2.84 Å and 1 Sb at 3.09 Å", "Sb2": "9 V at 2.78 to 2.93 Å"}, "lowest_mixture_of_other_formulas": [{"formula": "VSb", "space_group": "Cmcm", "share_of_atoms": 0.6, "formation_energy_eV_per_atom": -0.275, "structure_is_from": "the Materials Project"}, {"formula": "V3Sb", "space_group": "Pm-3n", "share_of_atoms": 0.4, "formation_energy_eV_per_atom": -0.278, "structure_is_from": "the Materials Project"}], "energy_above_that_mixture_meV_per_atom": 36}, "measured": ["Measurements find no magnetic order, down to 1.8 K, from the magnetic susceptibility, on a polycrystal, for the crystal whose published structure has space group R-3m (Wang et al., arXiv:2110.13528, 2021).", "The measured Debye temperature is about 237 K, from the low-temperature heat capacity, on a polycrystal, for the crystal whose published structure has space group R-3m (Wang et al., arXiv:2110.13528, 2021).", "The measured Sommerfeld coefficient is 18.5 mJ/K² per mole of formula units, at low temperatures, from the heat capacity, on a polycrystal, for the crystal whose published structure has space group R-3m (Wang et al., arXiv:2110.13528, 2021).", "Measured on V3Sb2 (R-3m): Sommerfeld coefficient 3.7 mJ/(K² mol of atoms) (at low temperatures, from the heat capacity, on a polycrystal).", "Measured on Sb2V3 (Fe3Sn2 type, R-3m): density 7.27 g/cm³ (X-ray density, X-ray diffraction)."], "notes_on_the_results": {"notes": ["The crystal's relaxation began in space group R-3m with 10 atoms in the primitive cell, and didn't keep that symmetry.", "Learned potentials relaxed some other structures of this formula and put them higher, and DFT didn't calculate them, so one may still be lower."]}, "run_times": {"relaxation_and_ground_state": ["r²SCAN single point, 10 runs (10 atoms): from 7 s (245 k-points, light settings) to 1.7 min (245 k-points, spin-polarised, light settings) on 4 vCPUs (AMD EPYC), summing to 6.8 min.", "r²SCAN single point, 23 runs (spin-polarised): from 19 s (20 atoms, 144 k-points, light settings) to 3.5 min (20 atoms, 240 k-points) on 16 vCPUs, summing to 19 min.", "r²SCAN relaxation, 9 runs (spin-polarised): from 58 s (10 atoms, 245 k-points, 8 steps) to 35 min (20 atoms, 120 k-points, 14 steps) on 16 vCPUs, summing to 79 min.", "r²SCAN single point with band energies (10 atoms, 486 k-points, bands at 320 k-points, spin-polarised): 2.3 min on 16 vCPUs (AMD EPYC).", "r²SCAN single point with density of states (10 atoms, 100 k-points, 800-point k-mesh for the density of states, spin-polarised): 35 s on 16 vCPUs (Intel Xeon).", "r²SCAN+SOC single point with density of states (10 atoms, 100 k-points, 800-point k-mesh for the density of states): 5.8 min on 16 vCPUs (Intel Xeon).", "Together these used 29 vCPU-hours."]}}